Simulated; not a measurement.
{"formula": "Ge", "space_group": "Fd-3m", "property": "point defect", "of": {"defect": "Mg on Ge's site"}, "method": {"name": "DD-RSH-CAM supercell at one k-point, with the atoms relaxed from where r²SCAN left them after a search in PBEsol, and corrected for its size, with r²SCAN's changes of energy in a larger supercell of 128 atoms", "program": "VASP 6.6.1, with our DFT code for the band gap and the permittivities, our DFT code for the step to the valence-band top, and pydefect 0.10.1 for the correction", "known_error": "This sort of defect wasn't checked systematically, but donors' levels deeper than 0.1 eV were 0.4 eV from measured ones on average, and anion vacancies' 0.2 eV; those tests had no larger supercell and no relaxation in the hybrid. This method failed a later check on impurities in Ge, which was that check's only host with a gap under 1 eV. It missed 3 of 7 measured levels, and we allowed at most a fifth. With each missed one put at a band edge, it was off by 30% of the gap on average, and a guess of mid-gap by 38%. That leaves out 23 more, which it hadn't settled or hadn't been run for. Any check of this hybrid's levels against measurement, here or in the notes, used r²SCAN's step from the supercell's highest filled level to the valence-band top. None was repeated with the hybrid's own step, which is used here. That step is calculated in our DFT code, and is taken to be the same in VASP."}, "notes": ["Only the nearest neighbours are listed, so longer bonds may be left out."], "caution": "Some of these results are doubtful; see the notes after them.", "values": {"host_band_gap_eV": 0.69, "stable_charges": [0, -1, -2], "further_charges_may_be_stable": true, "transition_levels": [{"charges": "0/-1", "above_valence_band_eV": null, "below_conduction_band_eV": null}, {"charges": "-1/-2", "above_valence_band_eV": null, "below_conduction_band_eV": null}]}, "structure": {"origin_choice": 2, "cell": {"a": 5.673}, "sites": [["Ge", "8a", 0.125, 0.125, 0.125]], "relaxed_in": "r²SCAN", "starting_structure": "a measured one from the Crystallography Open Database"}, "ground_state": {"method": "r²SCAN", "program": "our DFT code", "energy_above_hull_meV_per_atom": 0, "magnetic_order": "none"}, "notes_on_the_results": {"notes": ["Charges from 0 to −2 were calculated, in a supercell of 54 atoms whose images lie 12.0 Å apart. There, at one mean-value k-point, away from Γ, VASP relaxed ten defect structures with PBEsol, and then, with r²SCAN, the best at each charge that the defect held. A relaxation stops, often at its first step in the second functional, once it is predicted to gain under 4 meV more in the first or 8 meV in the second, and that gain is counted. One that runs out of steps may have up to 50 meV left. The size correction (after Kumagai and Oba) uses a static permittivity of 17.5. Across a direct gap of only 0.37 eV that permittivity may be too large, and so the correction too small.", "VASP then relaxed the perfect cell and three of the defect's structures in DD-RSH-CAM, on the same lattice. The perfect cell's atoms hardly moved. The valence-band top is the perfect cell's highest level, moved by DD-RSH-CAM's own step from its k-point to the true top, and the gap of 0.7 eV is DD-RSH-CAM's by our DFT code. The step from the perfect cell's highest filled level to the valence-band top is 0.26 eV, by two DD-RSH-CAM runs in our DFT code on r²SCAN's structures: the perfect supercell at its one k-point, and the crystal's own cell on a k-mesh. Having only one k-point shifts that level, usually downwards through the exact exchange, and counting the step from it cancels that error. DD-RSH-CAM's share of exact exchange falls from 100% at short range to 6% at long range, which is the inverse of the crystal's electronic permittivity, and is half way between at 0.4 Å.", "A carrier is widely spread in the hybrid. In so small a cell its exchange with itself and the size correction then make its level too deep, so that isn't settled. In our tests such acceptors came out 0.15 to 0.35 eV deeper than measured.", "With r²SCAN, VASP also relaxed the states that are stable or nearly so in a larger supercell, of 128 atoms whose images lie 16.0 Å apart, and corrected them likewise. That changed their energies by +0.07 eV at 0, +0.01 eV at −1 and −0.08 eV at −2. DD-RSH-CAM wasn't run in that cell, and its energies at those charges are given the same changes.", "As the Fermi level rises through the gap, the defect's charge goes from 0 to −1, then −2. (0/−1) isn't settled, and came out 0.23 eV above the valence-band top and 0.46 eV below the conduction-band bottom. (−1/−2) isn't settled, and came out 0.45 eV above the valence-band top and 0.23 eV below the conduction-band bottom. No positive state was found to be stable in the gap.", "Counting from the valence-band top, the study from r²SCAN's energies, in HSE06's gap of 0.8 eV, has (0/−1) at 0.14 eV; (−1/−2) at 0.32 eV. That puts (0/−1) 0.62 eV and (−1/−2) 0.45 eV below HSE06's conduction-band bottom.", "At a charge of −2, it has 4 Ge at 2.47 to 2.49 Å, where Ge had 4 Ge at 2.46 Å. At a charge of −1, with one unpaired electron and 38% of the atoms' spin on two Ge, it has 4 Ge at 2.49 to 2.53 Å, where Ge had 4 Ge at 2.46 Å. At a charge of 0, it has 4 Ge at 2.49 to 2.58 Å, where Ge had 4 Ge at 2.46 Å.", "The defect's own relaxation in DD-RSH-CAM gained 0.02 eV at 0, 0.01 eV at −1 and 0.01 eV at −2. At a charge of 0 and −1 a carrier has a wide orbital, which in so small a cell gains up to 0.10 eV too much by exchange with itself, so it may be bound that much less.", "The following capture's numbers are only for information, and aren't settled, since its level isn't. At a charge of −2 the defect can capture a hole from the valence-band top, which frees 0.45 eV. The atoms then move, and give 0.11 eV to phonons, so the emission peaks at 0.35 eV. By the forces that set off that motion, the phonons' mean energy is 29 meV, and so the Huang–Rhys factor is 3.6. That makes the band 0.13 eV wide at half its height in the cold, and 0.18 eV at 300 K. The two states' parabolas cross 0.28 eV up, which is the classical barrier to capture without light. Any error in DD-RSH-CAM's gap passes into these energies.", "No run was made at a positive charge, since the search stops where PBEsol shows no level of the defect's own for more holes, so such a state isn't ruled out. That near the conduction-band bottom, and at so high a charge, (−1/−2) may not lie in the gap at all, given the error of the correction for the cell's size.", "The functionals r²SCAN, HSE06 and DD-RSH-CAM agree that this defect can turn negative (an acceptor level), and that it is stable at a charge of 0, −1 and −2. A level counts here however deep it is, and needn't dope the crystal. Further charges may be stable in each. No level has a value in two of them. These results aren't independent: each hybrid starts from r²SCAN's structures and spins and tries no other charge, and r²SCAN takes HSE06's band edges.", "The remaining notes are on the crystal's structure and ground state.", "In r²SCAN, a gap as narrow as this crystal's is often half the real one, or less."]}, "run_times": {"this_property": ["Our DFT code, r²SCAN DFPT permittivity and Born charges with their ground state (2 atoms, 9×9×9 k-mesh, further k-points of its own for the field's response): 17 s on 4 vCPUs (Intel Xeon).", "Our DFT code, RPA@r²SCAN dielectric matrix at one q-point with its ground state (2 atoms, 2×2×2 k-mesh, 410 empty bands, 150 eV screening cutoff): 4 s on 4 vCPUs (Intel Xeon).", "Our DFT code, DD-RSH-CAM single point (2 atoms, 7×7×7 k-mesh): 5 s on 16 vCPUs (AMD EPYC).", "Our DFT code, DD-RSH-CAM's screened stand-in single point with band energies (2 atoms, 7×7×7 k-mesh, bands at 3 k-points): 13 s on 16 vCPUs (AMD EPYC).", "Our DFT code, r²SCAN single point (2 atoms, 6×6×6 k-mesh): 4 s on 4 vCPUs (Intel Xeon).", "Our DFT code, HSE06 single point with band energies (2 atoms, 7×7×7 k-mesh, bands at 3 k-points): 10 s on 16 vCPUs (AMD EPYC).", "Our DFT code, r²SCAN single point with band energies (2 atoms, 7×7×7 k-mesh, bands at 4 k-points): 5 s on 4 vCPUs (Intel Xeon).", "Our DFT code, r²SCAN DFPT Γ-point phonons, permittivity and Born charges with their ground state (2 atoms, 9×9×9 k-mesh, further k-points of its own for the field's response): 20 s on 4 vCPUs (Intel Xeon).", "pydefect, finite-size charge corrections, 14 runs: 1 to 3 s each on 4 vCPUs, summing to 25 s.", "Our DFT code, DD-RSH-CAM single point of the perfect supercell for the step to the valence-band top (54 atoms, 1 k-point): 27 s on 16 vCPUs (Intel Xeon).", "Our DFT code, DD-RSH-CAM single point with band edges for the step to the valence-band top (2 atoms, 576 k-points): 32 s on 16 vCPUs (Intel Xeon).", "Its runs, timed or not, include those on the perfect crystal, and the semilocal search for the defect's structures."]}}